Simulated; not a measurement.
{"formula": "Ca11Cu4In9", "space_group": "Cmmm", "property": "plasma frequency and Fermi velocity", "method": {"name": "r²SCAN", "program": "The DFT code and BoltzTraP2 26.3.1", "known_error": "In our tests on 28 metals, its plasma frequencies missed the measured ones by 13% in the median and were mostly too high, most of all in the magnets Fe and FeSn, at 1.7 and 2.6 times the measured."}, "notes": ["BoltzTraP2 interpolated the bands from 1054 irreducible k-points. The sums over the Fermi surface are at 300 K, without spin–orbit coupling. The plasma frequency is Drude's, unscreened. All electrons are taken to have one mean free path λ, which isn't calculated. Correlations that make electrons heavier are left out."], "values": {"plasma_frequency_eV": 3.55, "rms_fermi_velocity_1e5_m_per_s": 5.33, "resistivity_times_mean_free_path_1e-16_ohm_m2": 24.2, "lowest_plasma_frequency_eV": 1.92, "highest_plasma_frequency_eV": 5.39, "resistivity_times_mean_free_path_along_best_axis_1e-16_ohm_m2": 12.0, "resistivity_times_mean_free_path_along_worst_axis_1e-16_ohm_m2": 56.4}, "structure": {"cell": {"a": 14.882, "b": 22.35, "c": 3.677}, "sites": [["Ca", "2a", 0, 0, 0], ["Ca", "4g", 0.3115, 0, 0], ["Ca", "4i", 0, 0.1623, 0], ["Ca", "4i", 0, 0.3759, 0], ["Ca", "8p", 0.2366, 0.174, 0], ["Cu", "8q", 0.1562, 0.3964, 0.5], ["In", "2c", 0.5, 0, 0.5], ["In", "8q", 0.1017, 0.271, 0.5], ["In", "8q", 0.154, 0.0692, 0.5]], "relaxed_in": "r²SCAN", "starting_structure": "a calculated one from the Alexandria database"}, "ground_state": {"method": "r²SCAN", "program": "dft", "energy_above_hull_meV_per_atom": 39, "magnetic_order": "none"}, "notes_on_the_results": {"notes": ["The plasma frequency is 5.39 eV along c, 2.28 along a and 1.92 along b, with a root mean square of 3.55. On their own k-mesh, these sums have 0.43 states per eV and atom at the Fermi level.", "The resistivity times λ is 12.0 × 10⁻¹⁶ Ω m² along c, 43.9 along a and 56.4 along b, with a harmonic mean of 24.2."]}, "run_times": {"this_property": ["r²SCAN single point with band energies, 10 runs (24 atoms, 99 k-points): from 21 s (bands at 36 k-points) to 3.8 min (bands at 320 k-points) on 16 vCPUs, summing to 19 min.", "BoltzTraP2, band interpolation and Boltzmann transport, 5 runs (24 atoms): from 3 s (17 bands, 180 irreducible k-points) to 14 s (17 bands, 1,054 irreducible k-points) on 4 vCPUs (AMD EPYC), summing to 33 s.", "Together these used 5.1 vCPU-hours."]}}